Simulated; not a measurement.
{"material": "amorphous Si₅₂H₃₈O₁₀ at 1.826 g/cm³", "family": "covalent amorphous films", "design": {"base": "Si", "second": "H", "second_percent": 38, "third": "O", "third_percent": 10, "fourth": null, "fourth_percent": 0, "packing": 85}, "nominal_atomic_percent": {"H": 38.0, "O": 10.0, "Si": 52.0}, "method": "One cell of this glass, which learned potentials quenched from the melt and DFT then relaxed. One cell's values scatter about the glass's. Springs hindered gas molecules from forming while it was hot, and O from bonding to C or H. The density is an input. So fast a quench leaves far more dangling bonds than a real film has, and the composition may really crystallise or unmix. VASP then calculated the cells in r²SCAN+rVV10 at one k-point, without spin. A cell counts as relaxed if no force is over 0.15 eV/Å. A learned potential proposes how the ions follow a strain or a field, and directions in which it slides are pinned. That can leave one cell's modulus a fifth too high. The moduli are Voigt's averages, an upper bound. Neighbours are counted within 0.4 Å of the sum of their covalent radii but not across four-membered rings, and their means are over the atoms other than hydrogen. The mean bond length averages each kind of bond's median, and leaves out bonds to hydrogen. The formation energy is from the elements' crystals and molecules, whose runs had their own cutoff and k-meshes, with no correction. The electrons' responses are plain r²SCAN's. The spectrum is of independent electrons on a finer mesh, with the empty bands raised by HSE06's shift. The index is at 633 nm, from ε∞ in a finite field, with that spectrum's dispersion. A defect's absorption can pull a cell's index below √ε∞.", "check_against_measurements": {"summary": "Against measurements on deposited films, at their measured densities, this method's mean error, and its root-mean-square error in a change, were: Young's modulus 15% high and 31% (9 cases, and 4 with no value); index 31% high and 76% (10 cases, and 7 with no value); dielectric constant κ 4% low and 23% (13 cases, and 1 with no value). Over amorphous materials of all sorts, they were 1% high and 2% for 50 bond lengths, and 1% high and 13% for 53 coordination numbers. The index did no better than predicting no change. No formation energy or thermal conductivity was compared.", "properties": {"Young's modulus": {"bar": "missed, with an error in a change of 31%, against a bar of 22% and 143% for predicting no change", "least_change_taken_as_resolved": "37%"}, "dielectric constant κ": {"bar": "missed, with an error in a change of 23%, against a bar of 15% and 40% for predicting no change", "least_change_taken_as_resolved": "27%"}, "mean bond length": {"bar": "missed, with an error in a change of 2.7% among films, against a bar of 2% and 22% for predicting no change", "least_change_taken_as_resolved": "4%"}, "mean coordination number": {"bar": "missed, with an error in a change of 13% (15% among films), against a bar of 10% and 69% for predicting no change", "least_change_taken_as_resolved": "17%"}}, "failed": {"refractive index": "an error in a change of 76%, against a bar of 3.5% and 18% for predicting no change"}}, "atoms_in_the_cell": {"H": 52, "O": 14, "Si": 71}, "density_g_per_cm3": 1.826, "youngs_modulus_gpa": 42.59, "mean_coordination": 3.659, "mean_bond_length_angstrom": 2.192, "formation_energy_ev_per_atom": -0.321, "pressure_gpa": 0.905, "bulk_modulus_gpa": 27.235, "shear_modulus_gpa": 17.182, "hse06_gap_between_levels_at_gamma_ev": 0.83, "failures": ["It gave no response to a field. Its ε∞ was very uneven or far too large, as a level in the gap can make it, and is left out."], "structure_from_the_learned_potential": {"cubic_cell_side_angstrom": 12.734, "positions_angstrom": {"H": [[8.56, 7.04, 3.616], [2.658, 4.382, 6.113], [5.797, 1.431, 7.284], [9.631, 10.853, 12.465], [8.901, 9.279, 1.517], [7.836, 0.829, 6.161], [6.914, 7.615, 7.86], [5.624, 1.635, 0.484], [1.969, 7.472, 1.013], [10.841, 9.323, 3.458], [5.26, 0.885, 4.672], [2.901, 9.947, 0.667], [7.43, 11.625, 6.712], [8.105, 11.471, 1.934], [3.644, 4.942, 10.064], [2.61, 3.629, 8.406], [1.72, 6.205, 4.183], [6.495, 11.399, 11.299], [9.362, 7.89, 5.442], [3.958, 0.301, 9.105], [5.482, 4.162, 2.343], [0.546, 4.529, 9.748], [6.712, 5.992, 6.007], [5.248, 3.376, 12.2], [12.217, 5.138, 7.335], [9.877, 11.37, 4.243], [7.251, 8.86, 5.306], [5.325, 0.05, 2.219], [2.687, 3.367, 11.33], [5.463, 7.473, 6.215], [12.284, 10.069, 1.282], [1.721, 12.458, 0.824], [3.92, 11.366, 7.412], [1.598, 6.331, 10.933], [1.27, 11.135, 3.042], [3.4, 3.295, 2.459], [5.403, 5.202, 8.462], [6.069, 6.663, 1.05], [12.274, 1.54, 5.276], [1.718, 4.545, 0.253], [1.685, 10.149, 6.189], [2.46, 1.259, 10.286], [6.672, 10.206, 8.453], [5.05, 2.977, 8.914], [7.397, 5.903, 9.461], [3.901, 0.223, 0.195], [6.128, 0.598, 11.017], [8.283, 10.008, 3.447], [0.454, 4.0, 2.104], [0.73, 8.392, 4.443], [1.642, 10.943, 11.788], [4.934, 3.006, 4.296]], "O": [[3.338, 8.326, 11.542], [3.25, 8.337, 8.828], [6.013, 10.819, 4.287], [6.271, 8.507, 2.989], [3.972, 9.76, 3.011], [4.134, 9.51, 5.576], [4.165, 7.337, 4.025], [2.978, 7.258, 6.397], [3.528, 11.896, 4.417], [4.179, 7.833, 1.342], [5.066, 9.658, 10.101], [1.66, 6.32, 8.368], [5.346, 9.668, 12.683], [5.114, 7.005, 10.172]], "Si": [[11.605, 7.215, 9.865], [9.553, 3.117, 0.658], [9.013, 1.675, 6.495], [7.831, 7.236, 8.962], [6.274, 2.323, 8.371], [11.41, 4.033, 12.322], [6.192, 1.171, 1.763], [0.887, 9.588, 7.33], [10.001, 7.295, 8.163], [4.219, 7.874, 5.577], [9.753, 2.416, 4.39], [4.169, 8.307, 10.133], [9.778, 8.131, 1.171], [12.084, 0.729, 1.834], [11.505, 10.132, 6.523], [7.866, 10.905, 7.934], [9.846, 6.583, 5.967], [0.419, 11.203, 10.986], [9.754, 9.559, 7.855], [1.076, 11.479, 8.759], [8.236, 2.947, 11.32], [8.745, 7.011, 12.168], [8.502, 4.751, 1.917], [8.263, 0.092, 1.34], [2.627, 0.868, 0.588], [0.597, 7.189, 1.469], [8.032, 8.689, 10.753], [3.109, 12.43, 8.052], [11.778, 3.598, 4.702], [9.84, 10.06, 10.132], [0.803, 5.982, 9.728], [0.088, 11.912, 3.487], [5.963, 3.066, 3.223], [7.216, 1.188, 10.197], [4.397, 10.568, 4.357], [11.838, 9.27, 11.053], [12.371, 2.263, 11.087], [4.665, 8.294, 2.804], [0.452, 2.561, 2.958], [10.353, 0.713, 8.161], [12.106, 12.204, 7.335], [2.498, 1.232, 6.379], [11.882, 8.803, 0.596], [1.95, 2.086, 11.406], [6.278, 4.265, 11.59], [7.033, 9.547, 4.021], [10.301, 5.66, 11.014], [0.475, 0.395, 5.5], [5.057, 5.372, 9.889], [9.525, 12.295, 12.065], [8.863, 12.318, 9.641], [7.976, 3.849, 3.987], [11.834, 0.211, 12.151], [11.365, 2.628, 8.959], [9.921, 1.382, 2.266], [9.686, 6.509, 2.795], [3.787, 0.804, 4.524], [2.748, 1.98, 2.68], [11.108, 10.536, 4.275], [2.046, 3.41, 7.055], [3.883, 8.979, 0.2], [0.4, 4.96, 0.794], [8.114, 3.585, 7.623], [6.156, 9.974, 11.292], [0.569, 7.059, 3.807], [12.455, 3.692, 7.048], [2.203, 7.712, 7.752], [11.355, 5.901, 4.326], [9.499, 3.937, 9.567], [7.944, 5.175, 5.901], [7.058, 5.772, 0.431]]}}, "structure_relaxed_by_dft": {"cubic_cell_side_angstrom": 12.734, "positions_angstrom": {"H": [[8.553, 7.005, 3.638], [2.683, 4.386, 6.167], [5.749, 1.519, 7.193], [9.458, 10.925, 12.325], [8.845, 9.3, 1.514], [7.798, 0.892, 6.11], [6.904, 7.558, 7.817], [5.84, 1.629, 0.482], [1.929, 7.41, 0.902], [10.901, 9.334, 3.395], [5.25, 0.856, 4.69], [2.921, 9.986, 0.627], [7.781, 11.46, 6.256], [8.189, 11.422, 2.203], [3.648, 5.032, 10.134], [2.627, 3.61, 8.469], [1.717, 6.151, 4.11], [6.602, 11.402, 11.344], [9.391, 7.931, 5.412], [3.945, 0.334, 9.144], [5.5, 4.106, 2.367], [0.507, 4.534, 9.731], [6.753, 6.053, 5.957], [5.214, 3.373, 12.166], [12.224, 5.183, 7.398], [9.914, 11.365, 4.268], [7.086, 8.705, 5.359], [5.309, 0.052, 2.211], [2.648, 3.389, 11.276], [5.359, 7.336, 6.234], [12.295, 10.068, 1.282], [1.808, 12.479, 0.838], [3.889, 11.359, 7.465], [1.537, 6.244, 11.053], [1.333, 11.182, 3.065], [3.375, 3.342, 2.583], [5.364, 5.232, 8.464], [6.032, 6.653, 1.015], [12.311, 1.581, 5.28], [1.668, 4.481, 0.343], [1.735, 10.193, 6.239], [2.407, 1.212, 10.333], [6.653, 10.21, 7.959], [5.023, 3.039, 8.865], [7.411, 5.885, 9.484], [3.98, 0.41, 0.209], [6.081, 0.589, 10.925], [8.304, 9.858, 3.596], [0.391, 4.044, 2.217], [0.832, 8.404, 4.417], [1.632, 10.983, 11.809], [5.006, 2.95, 4.354]], "O": [[3.365, 8.384, 11.48], [3.356, 8.365, 8.755], [6.003, 10.757, 4.298], [6.239, 8.472, 2.97], [3.943, 9.748, 3.016], [4.121, 9.453, 5.575], [4.112, 7.312, 3.996], [2.868, 7.253, 6.365], [3.528, 11.869, 4.478], [4.146, 7.843, 1.309], [5.143, 9.71, 10.076], [1.708, 6.366, 8.475], [5.382, 9.659, 12.669], [5.177, 7.051, 10.178]], "Si": [[11.608, 7.239, 9.878], [9.499, 3.059, 0.659], [8.99, 1.703, 6.485], [7.814, 7.213, 8.938], [6.235, 2.348, 8.334], [11.362, 3.992, 12.345], [6.267, 1.119, 1.806], [0.909, 9.62, 7.357], [10.006, 7.251, 8.165], [4.154, 7.813, 5.563], [9.8, 2.463, 4.428], [4.236, 8.363, 10.093], [9.747, 8.165, 1.181], [12.104, 0.759, 1.858], [11.535, 10.092, 6.507], [7.927, 10.906, 7.629], [9.861, 6.622, 5.954], [0.387, 11.223, 11.028], [9.772, 9.507, 7.823], [1.04, 11.499, 8.795], [8.21, 2.879, 11.286], [8.745, 7.008, 12.165], [8.5, 4.754, 1.896], [8.329, 0.009, 1.53], [2.655, 0.943, 0.617], [0.566, 7.187, 1.428], [8.062, 8.674, 10.709], [3.09, 12.439, 8.104], [11.796, 3.667, 4.767], [9.793, 10.124, 10.073], [0.794, 5.988, 9.784], [0.132, 11.939, 3.508], [6.003, 3.01, 3.248], [7.207, 1.122, 10.108], [4.387, 10.53, 4.374], [11.768, 9.316, 11.029], [12.337, 2.229, 11.111], [4.628, 8.278, 2.785], [0.44, 2.53, 3.072], [10.296, 0.701, 8.14], [12.065, 12.191, 7.335], [2.495, 1.24, 6.422], [11.847, 8.828, 0.572], [1.921, 2.102, 11.421], [6.272, 4.241, 11.562], [6.991, 9.444, 4.083], [10.303, 5.654, 11.017], [0.478, 0.407, 5.534], [5.067, 5.419, 9.901], [9.393, 12.43, 12.123], [8.796, 12.235, 9.519], [8.003, 3.868, 3.982], [11.742, 0.194, 12.207], [11.344, 2.603, 8.966], [9.941, 1.388, 2.351], [9.679, 6.513, 2.782], [3.779, 0.775, 4.559], [2.746, 2.003, 2.738], [11.148, 10.525, 4.257], [2.051, 3.427, 7.113], [3.899, 9.005, 0.163], [0.341, 4.907, 0.865], [8.096, 3.618, 7.614], [6.226, 9.982, 11.295], [0.61, 7.08, 3.771], [12.46, 3.735, 7.106], [2.213, 7.737, 7.776], [11.372, 5.951, 4.311], [9.485, 3.932, 9.57], [7.968, 5.207, 5.878], [7.034, 5.761, 0.408]]}}, "run_times": ["melt and quenches on learned NEPs in LAMMPS, and an anneal on PET-MAD-S 1.6, 6 runs (136 to 138 atoms): 6,811 to 7,817 s each on 4 vCPUs (AMD EPYC).", "r²SCAN+rVV10 relaxation in VASP, 6 runs (136 to 138 atoms): 667 to 2,344 s each on 16 vCPUs (AMD EPYC, Intel Xeon).", "r²SCAN response to a field in VASP, 4 runs (136 to 138 atoms): 1,560 to 3,112 s each on 16 vCPUs (AMD EPYC).", "r²SCAN+rVV10 force constants in VASP, 4 runs (136 to 138 atoms): 840 to 1,580 s each on 16 vCPUs (AMD EPYC, Intel Xeon).", "r²SCAN+rVV10 elastic constants in VASP, 6 runs (136 to 138 atoms): 1,095 to 2,507 s each on 16 vCPUs (AMD EPYC, Intel Xeon).", "HSE06 levels in VASP, 4 runs (136 to 138 atoms): 105 to 169 s each on 16 vCPUs (AMD EPYC, Intel Xeon).", "r²SCAN optical spectrum in VASP, 4 runs (136 to 138 atoms): 496 to 952 s each on 16 vCPUs (AMD EPYC, Intel Xeon)."]}